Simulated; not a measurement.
{"formula": "Bi4Ge3O12", "space_group": "I-43d", "property": "Raman spectrum", "method": {"name": "harmonic modes at Γ, from force constants, Born charges and Raman tensors by perturbation theory in r²SCAN, with Placzek's formula for a powder's areas at 532 nm and 300 K, off resonance", "program": "The DFT code, with our own scripts for the modes, their symmetries and their areas", "known_error": "In our tests on 40 insulators, half of 110 measured Raman lines were met within 1.4%, and nine in ten within 7%; the line of largest area was the one that is measured strongest in 8 of 10 crystals (whose spectra we took from memory), and no efficiency was set against a measured one."}, "notes": ["Strongest means of largest area. Widths aren't calculated, and a narrow line may stand taller.", "Only a few kinds of bond are examined in naming a mode's motion, so it may also stretch others.", "Polar modes are given at their transverse frequencies, with only the Raman area that is scattered within about 15 cm⁻¹ of those. Their longitudinal and oblique waves scatter at other frequencies, and are left out of the lines, the total and the shares.", "The vibrations are calculated without spin–orbit coupling, which can shift them with such heavy atoms.", "The remaining notes are on the crystal's structure and ground state.", "With spin–orbit coupling a gap in r²SCAN is usually too narrow, so it needn't be nearer the real one than the gap without."], "caution": "Some of these results are doubtful; see the notes after them.", "values": {"lines_allowed_by_symmetry": 27, "strongest_line_cm-1": 200, "strongest_line_percent_of_area": 24, "strongest_line_efficiency_1e-9_per_cm_per_sr": 300, "total_efficiency_1e-9_per_cm_per_sr": 1300, "lines": [{"frequency_cm-1": 64, "symmetry": "T2", "area_percent_of_strongest": 13, "kinetic_energy_and_motion": "Bi 86%"}, {"frequency_cm-1": 90, "symmetry": "A1", "area_percent_of_strongest": 82, "kinetic_energy_and_motion": "Bi 83%, O 17%"}, {"frequency_cm-1": 91, "symmetry": "E", "area_percent_of_strongest": 2, "kinetic_energy_and_motion": "Bi 78%"}, {"frequency_cm-1": 98, "symmetry": "T2", "area_percent_of_strongest": 19, "kinetic_energy_and_motion": "Bi 85%"}, {"frequency_cm-1": 125, "symmetry": "E", "area_percent_of_strongest": 37, "kinetic_energy_and_motion": "O 50%, Bi 46%"}, {"frequency_cm-1": 127, "symmetry": "T2", "area_percent_of_strongest": 8, "kinetic_energy_and_motion": "O 58%, Ge 32%; shifts GeO₄ groups"}, {"frequency_cm-1": 142, "symmetry": "E", "area_percent_of_strongest": 9, "kinetic_energy_and_motion": "Bi 55%, O 45%"}, {"frequency_cm-1": 148, "symmetry": "T2", "area_percent_of_strongest": 8, "kinetic_energy_and_motion": "O 42%, Ge 31%, Bi 27%; shifts GeO₄ groups"}, {"frequency_cm-1": 180, "symmetry": "T2", "area_percent_of_strongest": 1, "kinetic_energy_and_motion": "O 67%, Ge 28%"}, {"frequency_cm-1": 200, "symmetry": "A1", "area_percent_of_strongest": 100, "kinetic_energy_and_motion": "O 84%, Bi 16%; turns GeO₄ groups"}, {"frequency_cm-1": 238, "symmetry": "T2", "area_percent_of_strongest": 2, "kinetic_energy_and_motion": "O 63%, Ge 31%"}, {"frequency_cm-1": 243, "symmetry": "E", "area_percent_of_strongest": 10, "kinetic_energy_and_motion": "Ge 66%, O 21%; shifts GeO₄ groups"}, {"frequency_cm-1": 264, "symmetry": "T2", "area_percent_of_strongest": "<1", "kinetic_energy_and_motion": "O 67%, Ge 30%; bends GeO₄ groups"}, {"frequency_cm-1": 265, "symmetry": "E", "area_percent_of_strongest": 8, "kinetic_energy_and_motion": "O 90%; bends GeO₄ groups"}, {"frequency_cm-1": 281, "symmetry": "T2", "area_percent_of_strongest": 5, "kinetic_energy_and_motion": "O 86%"}, {"frequency_cm-1": 357, "symmetry": "A1", "area_percent_of_strongest": 82, "kinetic_energy_and_motion": "O 100%; bends GeO₄ groups"}, {"frequency_cm-1": 359, "symmetry": "T2", "area_percent_of_strongest": "<1", "kinetic_energy_and_motion": "O 70%, Ge 28%; bends GeO₄ groups"}, {"frequency_cm-1": 390, "symmetry": "T2", "area_percent_of_strongest": 16, "kinetic_energy_and_motion": "O 73%, Ge 24%; bends GeO₄ groups"}, {"frequency_cm-1": 398, "symmetry": "E", "area_percent_of_strongest": 4, "kinetic_energy_and_motion": "O 99%; bends GeO₄ groups"}, {"frequency_cm-1": 403, "symmetry": "E", "area_percent_of_strongest": 4, "kinetic_energy_and_motion": "O 95%; bends GeO₄ groups"}, {"frequency_cm-1": 443, "symmetry": "T2", "area_percent_of_strongest": 3, "kinetic_energy_and_motion": "O 88%; bends GeO₄ groups"}, {"frequency_cm-1": 695, "symmetry": "T2", "area_percent_of_strongest": "<1", "kinetic_energy_and_motion": "O 86%; stretches Ge–O antisymmetrically"}, {"frequency_cm-1": 717, "symmetry": "E", "area_percent_of_strongest": 4, "kinetic_energy_and_motion": "O 88%; stretches Ge–O antisymmetrically"}, {"frequency_cm-1": 727, "symmetry": "T2", "area_percent_of_strongest": "<1", "kinetic_energy_and_motion": "O 86%; stretches Ge–O antisymmetrically"}, {"frequency_cm-1": 779, "symmetry": "T2", "area_percent_of_strongest": "<1", "kinetic_energy_and_motion": "O 85%; stretches Ge–O antisymmetrically"}, {"frequency_cm-1": 805, "symmetry": "A1", "area_percent_of_strongest": 4, "kinetic_energy_and_motion": "O 100%; stretches Ge–O symmetrically"}, {"frequency_cm-1": 814, "symmetry": "E", "area_percent_of_strongest": "<1", "kinetic_energy_and_motion": "O 99%; stretches Ge–O symmetrically"}], "optical_modes_by_where_symmetry_allows_them": {"Raman": "4A1 + 9E", "Raman and infrared": "14T2", "neither Raman nor infrared": "5A2 + 14T1"}, "mean_electronic_permittivity": 4.2}, "measured": ["The measured highest Raman-active phonon that isn't an LO mode is 816 cm⁻¹, at room temperature, by Raman scattering, on a single crystal (Pylypets et al., arXiv:2410.20983, 2024).", "A measured frequency includes anharmonicity, which a harmonic one leaves out, and a mode that the measurement doesn't see can lie higher.", "Measured: electronic permittivity 4.33 (at room temperature, by infrared reflectivity, on a single crystal).", "Measured: electronic permittivity 4.335 (cubic eulytite, single crystal, 300 K, IR reflectivity)."], "structure": {"cell": {"a": 10.543}, "sites": [["Bi", "16c", 0.0865, 0.0865, 0.0865], ["Ge", "12a", 0.375, 0, 0.25], ["O", "48e", 0.0383, 0.1237, 0.6804]], "relaxed_in": "r²SCAN", "starting_structure": "a measured one from the Crystallography Open Database"}, "ground_state": {"method": "r²SCAN", "program": "dft", "energy_above_hull_meV_per_atom": 0, "magnetic_order": "none"}, "notes_on_the_results": {"notes": ["The line at 90 cm⁻¹ is 82% as strong as the strongest, so a small error could make them change places.", "In the vibration at 200 cm⁻¹, with the largest move of an atom taken as 0.1 Å, the first-order changes of length include 0.00 to +0.03 Å for Bi–O (2.18 to 2.61 Å long, and changing most at 2.18).", "A separate calculation of its harmonic spectrum, by frozen waves, found no imaginary mode at its own wavevectors.", "The remaining notes are on the crystal's structure and ground state.", "The ground state's band edges weren't searched for again with spin–orbit coupling, so its gap with that may be too wide.", "Without spin–orbit coupling, a wide gap in r²SCAN of an oxide of Bi is typically within about 10% of the measured edge of absorption."]}, "run_times": {"this_property": ["r²SCAN DFPT Γ-point phonons, permittivity and Born charges with their ground state (38 atoms, 3×3×3 k-mesh, further k-points of its own for the field's response): 2.1 min on 16 vCPUs (AMD EPYC).", "r²SCAN DFPT Raman tensors and χ⁽²⁾ with their ground state (38 atoms, 2×2×2 k-mesh, 3×3×3 k-mesh for the density and further k-points of its own for the field's response): 2.1 min on 16 vCPUs (AMD EPYC).", "Together these used 69 vCPU-minutes."]}}